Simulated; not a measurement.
{"formula": "Zr2PtGa3", "space_group": "Fmmm", "property": "plasma frequency and Fermi velocity", "method": {"name": "r²SCAN", "program": "The DFT code and BoltzTraP2 26.3.1", "known_error": "In our tests on 28 metals, its plasma frequencies missed the measured ones by 13% in the median and were mostly too high, most of all in the magnets Fe and FeSn, at 1.7 and 2.6 times the measured."}, "notes": ["BoltzTraP2 interpolated the bands from 3030 irreducible k-points. The sums over the Fermi surface are at 300 K, without spin–orbit coupling. The plasma frequency is Drude's, unscreened. All electrons are taken to have one mean free path λ, which isn't calculated. Correlations that make electrons heavier are left out.", "These are the figures of the magnetic order that is given, and can change much with that order."], "caution": "The crystal's structure or ground state is in some doubt; see the notes after the results.", "structure": {"cell": {"a": 6.468, "b": 8.582, "c": 15.118}, "sites": [["Zr", "8f", 0.25, 0.25, 0.25], ["Zr", "8g", 0.2474, 0, 0], ["Pt", "8i", 0, 0, 0.17], ["Ga", "8i", 0, 0, 0.3346], ["Ga", "16m", 0, 0.2472, 0.083]], "relaxed_in": "r²SCAN", "starting_structure": "a calculated one from the Alexandria database"}, "values": {"plasma_frequency_eV": 2.7, "rms_fermi_velocity_1e5_m_per_s": 3.58, "resistivity_times_mean_free_path_1e-16_ohm_m2": 27.0, "lowest_plasma_frequency_eV": 2.33, "highest_plasma_frequency_eV": 3.01, "resistivity_times_mean_free_path_along_best_axis_1e-16_ohm_m2": 22.3, "resistivity_times_mean_free_path_along_worst_axis_1e-16_ohm_m2": 33.6, "spin_polarisation_of_current_percent": -3}, "ground_state": {"method": "r²SCAN", "program": "dft", "energy_above_hull_meV_per_atom": 87, "magnetic_order": "ferromagnetic", "kind_of_order_is_decided_in_this_method": false}, "notes_on_the_results": {"notes": ["The plasma frequency is 3.01 eV along a, 2.72 along b and 2.33 along c, with a root mean square of 2.70.", "The resistivity times λ is 22.3 × 10⁻¹⁶ Ω m² along a, 27.5 along b and 33.6 along c, with a harmonic mean of 27.0.", "The mean plasma frequency is 1.88 eV for the majority spin and 1.94 eV for the minority spin, which add in squares. In these sums the two spins have 0.22 and 0.16 states per eV and atom, with root-mean-square velocities of 3.30 and 3.91 × 10⁵ m/s. With one relaxation time, the current's spin polarisation is 3%, in favour of the minority spin.", "The remaining notes are on the crystal's structure and ground state.", "The magnetic order is undecided, since the lowest states are too close to rank with confidence. DFT often gives a metal weak moments that the real one lacks, so this one's may not be real."]}, "run_times": {"this_property": ["r²SCAN single point with band energies, 13 runs (12 atoms, 504 k-points, spin-polarised): from 34 s (bands at 77 k-points) to 2.6 min (bands at 757 k-points) on 16 vCPUs, summing to 16 min.", "BoltzTraP2, band interpolation and Boltzmann transport, 5 runs (12 atoms): from 5 s (11 bands, 77 irreducible k-points) to 56 s (12 bands, 3,030 irreducible k-points) on 4 vCPUs (Intel Xeon), summing to 81 s.", "Together these used 4.5 vCPU-hours."]}}